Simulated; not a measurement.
{"formula": "HfFe4Al8", "space_group": "I4/mmm", "property": "Bader charges", "method": {"name": "r²SCAN, with Bader's analysis of the density", "program": "our DFT code", "known_error": "In our tests on over 100 crystals, our DFT code's and VASP's mean charges of an element differed by 0.01 e in the median, and by about 0.3 e at most, in perchlorates, where our DFT code's match a calculation with all the electrons."}, "notes": ["Sites are numbered by element in the order of the structure's list, and are given only where an element's atoms differ by 0.05 e or more.", "A Bader charge is not an oxidation state: in a salt it's usually smaller, and in an alloy it also counts how the atoms share the space.", "Our own script averages the atoms' charges, and gives any maximum of the density on a bond between two like atoms of a non-metal or metalloid to those atoms.", "Electrons between the atoms, as in an electride, count as an atom's unless the density has a maximum there.", "The values leave out spin–orbit coupling.", "The remaining notes are on the crystal's structure and ground state.", "r²SCAN can give a metal moments that are too large, or that the real one lacks, and can choose the wrong order."], "values": {"mean_charges_e": {"Hf": 1.39, "Fe": -2.46, "Al": 1.06}, "charges_of_unlike_sites_e": {"Al1": 0.81, "Al2": 1.3}, "mean_basin_volumes_Å3": {"Hf": 15.4, "Fe": 21.5, "Al": 10.0}}, "structure": {"cell": {"a": 8.576, "c": 4.941}, "sites": [["Hf", "2a", 0, 0, 0], ["Fe", "8f", 0.25, 0.25, 0.25], ["Al", "8i", 0.3382, 0, 0], ["Al", "8j", 0.2846, 0.5, 0]], "relaxed_in": "r²SCAN", "starting_structure": "a calculated one from the Materials Project"}, "ground_state": {"method": "r²SCAN", "program": "our DFT code", "energy_above_hull_meV_per_atom": 0, "magnetic_order": "ferromagnetic"}, "run_times": {"this_property": ["Our DFT code, r²SCAN single point with Bader charges (13 atoms, 640 k-points, spin-polarised): 29 s on 16 vCPUs (AMD EPYC)."]}}